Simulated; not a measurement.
{"material": "amorphous Ti₀.₈Tm₀.₂O₁.₉ on 4H-SiC", "family": "amorphous insulators on GaN and silicon carbide", "design": {"channel": "4H-SiC", "host": "Ti", "guest": "Tm", "share": 0.2, "nitrogen": 0}, "what": "one cell of amorphous Ti₀.₈Tm₀.₂O₁.₉", "formula": "Ti32Tm8O76", "method": "Quenched from the melt with the learned potential PET-MAD, which also gave the vibrations, and relaxed with its cell in r²SCAN (our DFT code). The gap with vibrations is from one snapshot, so its difference from the gap at rest is noisy. A gap is at Γ. It passes over one filled level for every 20 anions, and up to as many empty ones that are spread over fewer than ten atoms. The number of empty levels that are passed over is 0 in r²SCAN, 0 in HSE06, and in dielectric-dependent PBE0 0 at rest and 3 in the snapshot. So those four gaps may not all end on the same level. With no empty level passed over in each, and the same filled ones, the gaps would be 3.26, 4.45, 5.01 and 4.40 eV. Our DFT code is version 0.2.0, and VASP is version 6.6.1, in our patched build r10. PET-MAD gives forces in two ways, as the gradient of its energy and by a quicker direct prediction, which needn't agree with it. This cell was quenched with the gradient, and the glasses in the method's own check against measurements with the direct forces. The optical permittivity is from r²SCAN in VASP.", "check_against_measurements": {"summary": "Barriers for holes were compared with 18 photoemission values from three groups, mostly of simple oxides on GaN. A change of insulator within one group's values was 0.63 eV off, against 1.03 eV for predicting no change, but among the metal oxides alone it was hardly better than predicting no change. Barriers for electrons failed the same check (1.6 eV off, no better than no change), and oxynitrides, the interface's own dipole and the other properties are unchecked.", "properties": {"barrier for holes": {"bar": "missed, with an error in a change of 0.63 eV, where 0.5 was allowed and predicting no change gives 1.03", "least_change_taken_as_resolved": "0.65 eV"}}, "failed": {"barrier for electrons": "an error in a change of 1.63 eV, against a bar of 0.50 and 1.60 for predicting no change"}}, "known_limit": "Against 12 measured cases on GaN and SiC, ten of this method's conduction edges were within about 0.8 eV, as often high as low. MgO's was about 3 eV too low, and that of an oxide of Al and Ti 1.5 eV too high. So a change in the barrier for electrons between insulators was no better than predicting none. Where our DFT code holds a lanthanide's 4f shell in the core, it uses pslibrary's PAW files with an added f projector. That projector was set by agreement with VASP, so a repeat in VASP isn't wholly independent.", "caveats": ["The learned potential treated Tm as Lu. DFT has Tm with its 4f shell in the core, so the edges leave out any 4f levels.", "By our own rule, a cell is partly crystallised if its cations' strongest Bragg peak is over half a perfect crystal's. Glassy ones have 0.15 to 0.4 of it, and some lie between.", "The hybrid's gaps of these glasses can miss those of real films by about 2 eV either way. Silica's is 9.9 eV against a measured 8.9 (Afanas'ev and Stesmans, 2000), and MgO's barriers on GaN are 2.3 eV for holes and 0.1 for electrons, against a measured 1.2 and 2.8 (Supardan and colleagues, 2019)."], "quench_ps": 13.8, "partly_crystallised": false, "density_g_cm3": 4.352, "optical_permittivity_zz": 4.39, "gap_ev": {"r2scan": 3.257, "hse06": 4.45, "dielectric_dependent_pbe0": 5.008, "dielectric_dependent_pbe0_with_vibrations": 4.671}, "cations": {"Ti": {"anions_around": 5.156, "median_bond_angstrom": 1.912}, "Tm": {"anions_around": 7.25, "median_bond_angstrom": 2.282}}, "largest_force_left_ev_angstrom": 0.027, "structure_from_learned_potential": {"lattice_angstrom": [[11.63, 0.0, 0.0], [0.0, 11.63, 0.0], [0.0, 0.0, 11.63]], "sites_fractional": [["O", 0.9582, 0.7667, 0.6944], ["O", 0.9984, 0.3968, 0.3904], ["O", 0.0498, 0.6063, 0.8344], ["O", 0.3154, 0.7739, 0.616], ["Ti", 0.3291, 0.9717, 0.3489], ["O", 0.8742, 0.5028, 0.2139], ["O", 0.1641, 0.0307, 0.0143], ["Ti", 0.1535, 0.2752, 0.7774], ["Tm", 0.3769, 0.3703, 0.8974], ["Ti", 0.2543, 0.1783, 0.4978], ["O", 0.5458, 0.8705, 0.5499], ["Ti", 0.6351, 0.474, 0.5749], ["Ti", 0.4795, 0.1594, 0.6613], ["O", 0.1682, 0.8832, 0.7168], ["Ti", 0.0364, 0.3116, 0.531], ["O", 0.822, 0.9213, 0.0906], ["Ti", 0.6601, 0.2943, 0.8389], ["Tm", 0.6453, 0.8452, 0.3969], ["Ti", 0.7641, 0.0383, 0.0037], ["Ti", 0.977, 0.4738, 0.8441], ["O", 0.7863, 0.7252, 0.3301], ["O", 0.7345, 0.1476, 0.131], ["O", 0.3358, 0.1336, 0.643], ["O", 0.5559, 0.1915, 0.2426], ["Ti", 0.9346, 0.7763, 0.3847], ["Ti", 0.4815, 0.6234, 0.7329], ["O", 0.2952, 0.4619, 0.0328], ["O", 0.6574, 0.3567, 0.6791], ["O", 0.5234, 0.1842, 0.5166], ["O", 0.3369, 0.3241, 0.4992], ["O", 0.6171, 0.6055, 0.6599], ["Ti", 0.8364, 0.3637, 0.6673], ["O", 0.7115, 0.0068, 0.3406], ["O", 0.04, 0.0944, 0.1889], ["O", 0.1635, 0.4651, 0.2557], ["O", 0.2598, 0.2256, 0.8818], ["Tm", 0.8146, 0.3924, 0.354], ["Ti", 0.3102, 0.8379, 0.7848], ["O", 0.0121, 0.6373, 0.392], ["O", 0.0821, 0.5944, 0.0863], ["O", 0.7977, 0.6858, 0.0703], ["O", 0.4014, 0.5666, 0.6059], ["O", 0.2647, 0.579, 0.4404], ["O", 0.3488, 0.942, 0.9003], ["O", 0.9039, 0.4664, 0.9908], ["Ti", 0.7203, 0.1465, 0.2933], ["O", 0.4654, 0.2547, 0.0426], ["O", 0.8108, 0.2409, 0.7835], ["O", 0.9198, 0.0183, 0.6781], ["O", 0.9537, 0.8287, 0.2399], ["O", 0.6787, 0.2679, 0.3964], ["O", 0.4628, 0.5278, 0.8439], ["Tm", 0.015, 0.93, 0.085], ["Ti", 0.0648, 0.766, 0.8088], ["O", 0.6531, 0.1732, 0.9405], ["O", 0.35, 0.1443, 0.3506], ["Tm", 0.4778, 0.087, 0.9289], ["O", 0.0261, 0.3159, 0.143], ["O", 0.5005, 0.2516, 0.7998], ["O", 0.8277, 0.8544, 0.4903], ["O", 0.2365, 0.0135, 0.4887], ["Ti", 0.625, 0.2646, 0.0945], ["Ti", 0.3639, 0.6938, 0.4764], ["O", 0.3473, 0.5979, 0.1944], ["Ti", 0.8653, 0.8762, 0.6411], ["O", 0.6003, 0.9741, 0.0215], ["O", 0.1484, 0.2264, 0.6141], ["O", 0.6495, 0.3881, 0.9605], ["O", 0.1797, 0.8184, 0.0792], ["O", 0.6938, 0.3677, 0.1849], ["O", 0.8713, 0.2146, 0.3077], ["O", 0.2755, 0.3966, 0.7269], ["O", 0.1189, 0.2137, 0.4089], ["O", 0.6263, 0.8113, 0.2039], ["Ti", 0.7939, 0.7858, 0.1763], ["Ti", 0.1908, 0.8727, 0.5491], ["Ti", 0.2734, 0.9386, 0.0606], ["Ti", 0.5197, 0.2856, 0.3928], ["O", 0.7251, 0.8472, 0.7067], ["O", 0.0004, 0.3721, 0.6964], ["Ti", 0.9006, 0.1031, 0.8097], ["Tm", 0.0947, 0.1999, 0.0104], ["O", 0.1335, 0.452, 0.5425], ["Ti", 0.9962, 0.4758, 0.1218], ["O", 0.0073, 0.846, 0.9174], ["Ti", 0.5782, 0.8824, 0.6949], ["O", 0.2525, 0.2589, 0.145], ["O", 0.2478, 0.9681, 0.227], ["O", 0.8897, 0.2693, 0.5423], ["Ti", 0.4851, 0.6775, 0.2123], ["Tm", 0.7371, 0.5149, 0.0769], ["O", 0.7768, 0.0108, 0.8535], ["Ti", 0.3825, 0.1957, 0.19], ["O", 0.5465, 0.4315, 0.453], ["O", 0.0883, 0.3664, 0.8985], ["O", 0.4754, 0.782, 0.775], ["O", 0.4795, 0.941, 0.3081], ["O", 0.4067, 0.0484, 0.1038], ["O", 0.832, 0.4787, 0.7729], ["O", 0.2868, 0.8177, 0.4124], ["Ti", 0.3014, 0.4357, 0.187], ["O", 0.4139, 0.3516, 0.2635], ["O", 0.0529, 0.1599, 0.8184], ["O", 0.5325, 0.0301, 0.7429], ["Ti", 0.52, 0.9205, 0.1481], ["Ti", 0.0241, 0.2173, 0.2699], ["Ti", 0.109, 0.5209, 0.3945], ["O", 0.4928, 0.6962, 0.3783], ["O", 0.5803, 0.5842, 0.1531], ["O", 0.0571, 0.8421, 0.4878], ["Tm", 0.2401, 0.6507, 0.0386], ["O", 0.4205, 0.8065, 0.1099], ["O", 0.2438, 0.7259, 0.8609], ["O", 0.9225, 0.0979, 0.9809], ["O", 0.7818, 0.467, 0.5289], ["Ti", 0.2899, 0.4488, 0.5798]]}, "structure_after_r2scan": {"lattice_angstrom": [[11.624, -0.052, -0.126], [-0.052, 11.755, -0.039], [-0.126, -0.039, 11.447]], "sites_fractional": [["O", 0.9643, 0.7555, 0.6821], ["O", 0.0003, 0.3995, 0.3938], ["O", 0.0521, 0.6075, 0.8426], ["O", 0.3166, 0.776, 0.6136], ["Ti", 0.3268, 0.9716, 0.3444], ["O", 0.877, 0.5051, 0.2161], ["O", 0.1574, 0.0304, 0.0081], ["Ti", 0.1564, 0.2748, 0.7799], ["Tm", 0.3834, 0.3732, 0.8993], ["Ti", 0.2564, 0.1789, 0.4951], ["O", 0.5501, 0.8719, 0.5554], ["Ti", 0.6409, 0.4767, 0.5783], ["Ti", 0.4813, 0.1581, 0.6594], ["O", 0.1679, 0.8798, 0.7141], ["Ti", 0.0393, 0.3154, 0.5341], ["O", 0.8162, 0.9192, 0.0844], ["Ti", 0.6624, 0.2922, 0.8378], ["Tm", 0.6461, 0.8463, 0.3986], ["Ti", 0.7571, 0.0387, 0.002], ["Ti", 0.9822, 0.4734, 0.8483], ["O", 0.7836, 0.725, 0.3267], ["O", 0.731, 0.1449, 0.1349], ["O", 0.3363, 0.1347, 0.6426], ["O", 0.5548, 0.1954, 0.2447], ["Ti", 0.933, 0.7742, 0.3826], ["Ti", 0.4877, 0.6254, 0.7381], ["O", 0.2959, 0.464, 0.0328], ["O", 0.6584, 0.3564, 0.6781], ["O", 0.5212, 0.1831, 0.5126], ["O", 0.34, 0.3243, 0.4995], ["O", 0.6231, 0.6044, 0.6681], ["Ti", 0.839, 0.3607, 0.6678], ["O", 0.7095, 0.0096, 0.3479], ["O", 0.0384, 0.0931, 0.1873], ["O", 0.1615, 0.4629, 0.256], ["O", 0.2645, 0.2246, 0.8832], ["Tm", 0.8167, 0.3916, 0.3556], ["Ti", 0.3109, 0.8348, 0.7815], ["O", 0.0128, 0.6379, 0.3923], ["O", 0.084, 0.5958, 0.0921], ["O", 0.7944, 0.6852, 0.0645], ["O", 0.4038, 0.5704, 0.6089], ["O", 0.2657, 0.5812, 0.4386], ["O", 0.3465, 0.9412, 0.8986], ["O", 0.9081, 0.4638, 0.9943], ["Ti", 0.7177, 0.1476, 0.3], ["O", 0.4648, 0.2551, 0.0427], ["O", 0.8105, 0.2387, 0.7818], ["O", 0.9204, 0.0088, 0.683], ["O", 0.9497, 0.8279, 0.2361], ["O", 0.6797, 0.2715, 0.402], ["O", 0.4667, 0.5327, 0.8517], ["Tm", 0.0096, 0.93, 0.0796], ["Ti", 0.065, 0.7637, 0.8057], ["O", 0.6501, 0.1739, 0.9426], ["O", 0.3441, 0.1427, 0.3453], ["Tm", 0.4703, 0.0901, 0.9266], ["O", 0.0221, 0.3134, 0.1464], ["O", 0.5013, 0.2525, 0.7974], ["O", 0.8271, 0.8519, 0.4912], ["O", 0.2375, 0.0139, 0.4859], ["Ti", 0.6251, 0.2626, 0.0961], ["Ti", 0.3647, 0.6964, 0.4745], ["O", 0.348, 0.5974, 0.1991], ["Ti", 0.866, 0.867, 0.6448], ["O", 0.5923, 0.9753, 0.0193], ["O", 0.1508, 0.2282, 0.6149], ["O", 0.6488, 0.3861, 0.9597], ["O", 0.1733, 0.8192, 0.0678], ["O", 0.6971, 0.3673, 0.1868], ["O", 0.8689, 0.2144, 0.311], ["O", 0.2809, 0.3969, 0.7303], ["O", 0.119, 0.2166, 0.4086], ["O", 0.6229, 0.8131, 0.2017], ["Ti", 0.7896, 0.7854, 0.1712], ["Ti", 0.1919, 0.874, 0.5441], ["Ti", 0.2668, 0.9398, 0.0535], ["Ti", 0.521, 0.2907, 0.3942], ["O", 0.7293, 0.8388, 0.7149], ["O", 0.0035, 0.3756, 0.6963], ["Ti", 0.8983, 0.0998, 0.8098], ["Tm", 0.0955, 0.201, 0.013], ["O", 0.1389, 0.4557, 0.5465], ["Ti", 0.0013, 0.4759, 0.1295], ["O", 0.9986, 0.8485, 0.9052], ["Ti", 0.5838, 0.8844, 0.7028], ["O", 0.2502, 0.2601, 0.1401], ["O", 0.2403, 0.9616, 0.2226], ["O", 0.8921, 0.2696, 0.5415], ["Ti", 0.4875, 0.677, 0.2113], ["Tm", 0.7408, 0.5127, 0.0764], ["O", 0.7644, 0.0175, 0.8477], ["Ti", 0.3801, 0.1973, 0.1878], ["O", 0.5472, 0.4358, 0.4556], ["O", 0.0946, 0.3674, 0.9025], ["O", 0.4793, 0.7835, 0.7768], ["O", 0.4774, 0.9405, 0.3057], ["O", 0.4009, 0.0488, 0.1031], ["O", 0.8355, 0.4742, 0.7771], ["O", 0.2884, 0.819, 0.4084], ["Ti", 0.3008, 0.4381, 0.1885], ["O", 0.4132, 0.3518, 0.2638], ["O", 0.0488, 0.1659, 0.8196], ["O", 0.5308, 0.0307, 0.7444], ["Ti", 0.5137, 0.9168, 0.144], ["Ti", 0.0202, 0.2139, 0.2707], ["Ti", 0.1102, 0.5233, 0.3968], ["O", 0.4957, 0.6996, 0.3792], ["O", 0.5823, 0.5843, 0.1527], ["O", 0.0572, 0.8458, 0.4802], ["Tm", 0.2415, 0.6531, 0.0398], ["O", 0.4163, 0.7989, 0.1053], ["O", 0.2465, 0.723, 0.857], ["O", 0.9186, 0.0925, 0.9799], ["O", 0.7865, 0.4682, 0.5321], ["Ti", 0.2955, 0.4491, 0.5825]]}, "run_times": ["r²SCAN and HSE06 on the channel's crystal in our DFT code (8 atoms): 8 s on 16 vCPUs (Intel Xeon).", "melt and quench of the insulator on the channel with PET-MAD, 10 runs (267 atoms): 1,187 to 3,326 s each on 16 vCPUs (AMD EPYC, Intel Xeon).", "r²SCAN relaxation of the stack in our DFT code, 10 runs (363 atoms): 190 to 526 s each on 16 vCPUs (AMD EPYC, Intel Xeon).", "melt, quench and vibrations of the glass with PET-MAD, on its energy's gradient, 6 runs (116 atoms): 3,119 to 3,314 s each on 4 vCPUs (AMD EPYC).", "r²SCAN relaxation of the glass in our DFT code, 6 runs (116 atoms): 246 to 430 s each on 16 vCPUs (AMD EPYC).", "levels of the glass in our DFT code, once with HSE06 and twice with dielectric-dependent PBE0, 6 runs (116 atoms): 364 to 676 s each on 16 vCPUs (AMD EPYC, Intel Xeon)."]}